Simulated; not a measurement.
{"formula": "Ti4CuGa3", "space_group": "P4/mmm", "property": "magnetic ground state among collinear orders", "method": {"name": "r²SCAN", "program": "dft", "known_error": "On metals with no moment on V to Ni or in an f shell in our tests, it told rightly whether a magnet has a net moment or is an antiferromagnet in 4 of 7, gave moments to 7 of 18 that have no magnetic order, and made weak magnets' moments several times too large. Its competing phases and elements may have used any of our builds. Put on one zero, their energies agreed within 0.13 meV per atom in nine of ten, but about one magnetic run in fifty ended in another state."}, "notes": ["The moments are spins alone, and a site's is that within a sphere whose radius is about 0.4 of its atom's shortest bond.", "A label such as Ti1 counts that element's sites, in the structure's order.", "r²SCAN can give a metal moments that are too large, or that the real one lacks, and can choose the wrong order."], "caution": "Some of these results are doubtful; see the notes after them.", "values": {"magnetic_order": "antiferromagnetic", "kind_of_order_is_decided_in_this_method": true, "net_moment_μB_per_formula_unit": 0.0, "site_moments_μB": {"Ti1": [0.63, -0.63], "Cu": [0.05, -0.05, 0.0]}, "list_of_orders": [{"order": "spins opposed in none of the Ti1–Ti1 pairs at 2.80 Å, none at 3.64 Å and all at 11.85 Å", "energy_meV_per_magnetic_atom": -0.5}, {"order": "parallel spins", "energy_meV_per_magnetic_atom": 0}, {"order": "the ground state's order (spins opposed in 1/4 of the Ti1–Ti1 pairs at 2.80 Å, none at 3.64 Å and none at 11.85 Å)", "energy_meV_per_magnetic_atom": 0.2}, {"order": "spins opposed in none of the Ti1–Ti1 pairs at 2.80 Å, all at 3.64 Å and all at 11.85 Å", "energy_meV_per_magnetic_atom": 1.0}]}, "structure": {"cell": {"a": 2.792, "c": 15.546}, "sites": [["Ti", "2g", 0, 0, 0.1179], ["Ti", "2g", 0, 0, 0.3719], ["Cu", "1c", 0.5, 0.5, 0], ["Ga", "1d", 0.5, 0.5, 0.5], ["Ga", "2h", 0.5, 0.5, 0.2454]], "relaxed_in": "r²SCAN", "starting_structure": "a calculated one from the Alexandria database"}, "ground_state": {"method": "r²SCAN", "program": "dft", "energy_above_hull_meV_per_atom": 39}, "notes_on_the_results": {"notes": ["By their coarse meshes of k-points, the list's energies can be several meV off.", "Spins are opposed in 1/4 of the Ti1–Ti1 pairs at 2.79 Å and in none at 3.67 Å. The spins form (100) layers 2.8 Å apart, two up and two down.", "This is the lowest state found from 15 collinear starts. The list's distances and energies, per magnetic atom, are from rougher runs with fewer k-points, on the structure relaxed from parallel spins. With the two compared states relaxed and with the full k-points, this state lies 6.4 meV per magnetic atom below parallel spins. The order that is lowest in the list ends 3.7 meV per magnetic atom above this one. The list leaves out further states, from +3.4 up. The atoms that count as magnetic here are half of the Ti.", "In its magnetic order, a distortion strains the crystal by up to 0.4% and shifts atoms by up to 0.02 Å, which is averaged out in the structure that is given."]}}